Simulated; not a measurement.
{"material": "amorphous SiO₂/largely crystalline HfO₂ with an oxide layer of 50% Ge and 50% Tl", "family": "dipole layers between amorphous silica and largely crystalline hafnia", "design": {"dopant": "Tl", "codopant": "Ge", "share": 50}, "added_cations_1e14_per_cm2": {"Ge": 3.63, "Tl": 3.63}, "method": "Learned potentials made this structure. NEP89 quenched the two films, and PET-MAD relaxed them, and then, with every mass set to 25 u, melted the middle of the stack at 5000 K, held it at 3200 K for 4.5 ps, cooled it to 1400 K in 9 ps and then to 100 K, and relaxed it. r²SCAN at 500 eV (PAW, Γ point, dipole correction) then relaxed it for up to 12 steps, towards 0.12 eV/Å. Atoms tagged 0 stayed where the potentials put them, and those tagged 2 moved as one body. The undoped stacks' and crystalline oxides' values were calculated beforehand in the DFT code, with the same PAW files. A threshold shift is the vacuum step of a blank, which is the same stack with a layer of HfO₂, less this stack's.", "check_against_measurements": "This method missed its check: for six elements, differences between mean shifts were 0.32 V off, where 0.25 was allowed and predicting no change gives 0.44. That supports a large change's direction, and not its size. The other quantities are unchecked. No measured shift was compared for Ge. No measured shift was compared for Tl.", "limits": "There is no silicon channel, gate metal or fixed charge, and the layer was put at the interface by hand. The potentials have no explicit long-range electrostatics. PET-MAD's energies favour large dipoles more than r²SCAN's do, so it probably exaggerates differences between layers. The slab's free faces can set its gap. The melt's height is fixed by an assumed volume for each oxide, which the added thickness mostly repeats.", "note": "This is one small glass. Its step scatters from glass to glass by 0.6 to 1.2 V, depending on the layer, so only the mean of many is a prediction. A state's shares are as the DFT code divides it among the atoms, and another division would give other shares.", "zero_of_the_shifts": "The blank only adds HfO₂ to HfO₂, which should shift nothing, yet its vacuum step lies 0.26 ± 0.05 V from that of the stack with no layer, for an unknown cause. So the zero of these shifts is unsure by about that much, and those from the blank were mostly more negative than the measured ones.", "threshold_shift_of_all_cells_V": {"mean": -0.809, "standard_error": 0.084, "cells": 128, "mean_from_the_stack_with_no_layer": -0.544}, "r2SCAN": {"vacuum_step_hafnia_less_silica_eV": 0.195, "slab_gap_eV": 3.838, "highest_filled_state_shares": {"O": 0.91, "Si": 0.0, "Hf": 0.04, "Tl": 0.05, "Ge": 0.0}, "lowest_empty_state_shares": {"O": 0.6, "Si": 0.21, "Hf": 0.02, "Tl": 0.12, "Ge": 0.05}, "threshold_shift_V": -1.986, "largest_force_left_eV_per_angstrom": 0.103, "dopants": {"Ge": {"effective_coordination_number": 4.15, "oxygen_bond_angstrom": 1.776, "share_of_its_oxygens_on_Si": 0.15, "share_of_its_oxygens_on_Hf": 0.54}, "Tl": {"effective_coordination_number": 3.44, "oxygen_bond_angstrom": 2.657, "share_of_its_oxygens_on_Si": 0.14, "share_of_its_oxygens_on_Hf": 0.64}}, "Si_O_Si_bridges": 47, "oxygens_on_one_Si": 2, "O_O_bonds": 0}, "structure_from_the_learned_potentials": {"cell_angstrom": [10.5, 10.5, 29.0], "elements": "O O Si O Si O Si O O O O Si O Si O O Si O O O O O O Si O O O O Si O O O Si Si Si O O Si O O Si O Si O O Si Si O O Si O Si Si O Si Si O O O O O O O O O O O Si O O Si Si Hf O O Hf O Hf Hf O O O O O O Hf O Hf O O O O O Hf Hf O Hf Hf O O Hf Hf O O Hf Hf Hf O O Hf O Hf O O O O O O Hf Hf O O O Hf O Hf O O O O O O O O O O O O Hf O O O Hf Hf O O Tl Tl O O O O O Ge O Ge Tl O Ge Tl Ge O", "tags": "111000110001001010101111110011110111101001001100010100001011100110110101222222112212222211212222122111211211212111222212121211211121111121121121111111111111111111", "positions_angstrom": [[7.119, 2.559, 10.312], [4.846, 3.461, 9.311], [2.074, 7.379, 11.241], [10.055, 2.446, 8.954], [4.059, 4.326, 6.004], [10.076, 6.903, 7.796], [2.107, 4.596, 11.616], [8.156, 1.037, 12.342], [9.13, 8.247, 5.918], [6.52, 6.773, 7.759], [8.006, 0.011, 5.85], [5.068, 8.223, 11.199], [5.602, 4.932, 5.938], [1.937, 6.441, 5.696], [1.396, 7.351, 9.747], [5.473, 0.71, 6.587], [7.091, 5.106, 12.29], [7.048, 4.171, 7.991], [6.375, 7.635, 11.955], [9.766, 10.467, 7.702], [8.983, 0.232, 10.071], [5.406, 8.207, 9.633], [5.041, 9.681, 11.894], [2.939, 0.743, 9.39], [4.333, 1.014, 10.157], [8.361, 6.176, 12.122], [3.003, 5.303, 5.158], [2.064, 6.485, 7.322], [9.171, 10.472, 11.639], [6.201, 5.562, 13.587], [1.907, 3.481, 8.722], [7.533, 3.564, 12.667], [3.913, 1.186, 6.431], [7.94, 7.628, 11.499], [6.412, 3.826, 9.526], [5.574, 1.689, 12.343], [3.091, 4.959, 10.348], [9.46, 9.825, 6.212], [6.488, 4.991, 10.727], [7.665, 1.368, 8.044], [1.809, 9.397, 5.954], [7.994, 7.695, 9.865], [6.841, 5.403, 6.936], [6.835, 9.361, 7.963], [8.764, 8.931, 12.037], [0.884, 2.851, 9.755], [6.793, 7.977, 8.818], [0.389, 10.054, 5.429], [3.007, 0.001, 5.721], [4.461, 0.671, 11.739], [3.948, 2.685, 5.712], [3.386, 4.117, 8.997], [1.074, 7.456, 8.157], [0.328, 6.162, 5.392], [9.141, 1.09, 8.719], [9.542, 6.713, 6.27], [2.934, 0.544, 12.362], [3.537, 4.511, 7.485], [1.559, 8.67, 12.089], [7.523, 5.017, 16.054], [0.771, 3.79, 11.064], [3.166, 1.264, 7.876], [1.465, 8.93, 7.517], [1.715, 1.525, 10.171], [3.695, 7.428, 11.368], [2.218, 7.992, 5.192], [0.236, 0.272, 11.981], [7.086, 2.19, 11.912], [8.254, 5.712, 6.156], [2.391, 9.835, 10.049], [6.946, 0.243, 7.093], [1.731, 10.218, 11.569], [9.787, 8.826, 23.404], [2.784, 2.329, 21.835], [8.033, 4.733, 23.831], [8.036, 0.919, 22.316], [9.782, 2.331, 21.832], [4.534, 0.919, 22.319], [4.599, 5.254, 18.524], [8.042, 1.193, 20.233], [2.784, 7.577, 21.819], [1.035, 9.971, 23.836], [8.047, 8.985, 20.023], [8.039, 9.975, 23.837], [9.786, 5.049, 22.016], [6.286, 8.828, 23.408], [6.284, 10.304, 22.027], [1.037, 6.164, 22.299], [6.204, 3.996, 18.176], [8.028, 3.705, 19.901], [4.532, 9.974, 23.842], [2.81, 9.566, 18.358], [9.79, 7.577, 21.816], [2.786, 3.582, 23.417], [6.285, 3.585, 23.412], [8.033, 2.289, 23.788], [2.734, 2.737, 19.709], [9.784, 3.583, 23.414], [9.787, 10.303, 22.02], [6.383, 6.521, 18.242], [4.704, 10.436, 18.429], [7.945, 5.14, 18.438], [4.537, 2.287, 23.792], [4.509, 3.742, 19.994], [6.333, 7.843, 19.721], [1.036, 0.918, 22.314], [9.774, 2.609, 19.701], [1.062, 6.465, 20.011], [1.035, 7.528, 23.775], [9.75, 7.83, 19.67], [1.036, 4.727, 23.832], [0.896, 5.23, 18.394], [4.248, 0.375, 16.392], [4.633, 8.968, 19.919], [6.285, 5.05, 22.011], [8.038, 7.535, 23.77], [6.281, 2.33, 21.832], [2.787, 5.047, 22.018], [2.83, 7.97, 19.653], [8.036, 6.168, 22.297], [4.73, 5.715, 16.308], [4.537, 4.731, 23.833], [8.041, 6.398, 20.176], [2.785, 8.826, 23.407], [9.76, 4.01, 18.028], [8.044, 10.478, 18.629], [1.031, 2.284, 23.789], [4.544, 6.457, 20.169], [1.222, 5.95, 16.544], [4.475, 1.21, 20.047], [6.287, 7.58, 21.818], [2.494, 1.629, 18.015], [0.964, 3.735, 19.931], [1.248, 0.13, 16.317], [9.683, 9.257, 18.076], [9.677, 1.256, 18.216], [4.539, 7.534, 23.77], [6.402, 1.244, 18.24], [6.239, 2.616, 19.709], [2.785, 10.302, 22.023], [9.559, 6.523, 18.129], [0.971, 8.944, 19.864], [4.536, 6.166, 22.298], [0.915, 10.461, 18.444], [3.006, 7.947, 15.359], [2.924, 3.633, 12.627], [0.771, 8.576, 14.952], [9.877, 3.768, 15.408], [3.185, 6.824, 17.988], [2.426, 2.409, 15.119], [6.388, 9.256, 18.075], [1.594, 6.063, 12.07], [1.027, 1.191, 20.134], [2.679, 1.128, 16.297], [2.77, 4.29, 18.25], [3.358, 3.687, 14.354], [8.243, 7.628, 16.085], [2.779, 5.272, 14.65], [2.91, 6.378, 16.093], [5.109, 8.918, 15.03], [5.963, 4.9, 15.258], [5.05, 3.432, 14.811]]}, "structure_after_r2SCAN": {"cell_angstrom": [10.5, 10.5, 29.0], "elements": "O O Si O Si O Si O O O O Si O Si O O Si O O O O O O Si O O O O Si O O O Si Si Si O O Si O O Si O Si O O Si Si O O Si O Si Si O Si Si O O O O O O O O O O O Si O O Si Si Hf O O Hf O Hf Hf O O O O O O Hf O Hf O O O O O Hf Hf O Hf Hf O O Hf Hf O O Hf Hf Hf O O Hf O Hf O O O O O O Hf Hf O O O Hf O Hf O O O O O O O O O O O O Hf O O O Hf Hf O O Tl Tl O O O O O Ge O Ge Tl O Ge Tl Ge O", "tags": "111000110001001010101111110011110111101001001100010100001011100110110101222222112212222211212222122111211211212111222212121211211121111121121121111111111111111111", "positions_angstrom": [[7.096, 2.571, 10.299], [4.838, 3.512, 9.334], [2.051, 7.455, 11.234], [10.055, 2.446, 8.954], [4.059, 4.326, 6.004], [10.076, 6.903, 7.796], [2.079, 4.689, 11.531], [8.133, 1.077, 12.326], [9.13, 8.247, 5.918], [6.52, 6.773, 7.759], [8.006, 0.011, 5.85], [5.052, 8.274, 11.171], [5.602, 4.932, 5.938], [1.937, 6.441, 5.696], [1.372, 7.39, 9.738], [5.473, 0.71, 6.587], [7.021, 5.141, 12.228], [7.048, 4.171, 7.991], [6.355, 7.698, 11.935], [9.766, 10.467, 7.702], [8.978, 0.237, 10.065], [5.388, 8.18, 9.605], [5.074, 9.757, 11.792], [2.923, 0.774, 9.394], [4.296, 1.116, 10.156], [8.303, 6.211, 12.147], [3.003, 5.303, 5.158], [2.064, 6.485, 7.322], [9.155, 10.512, 11.643], [5.946, 5.547, 13.368], [1.953, 3.417, 8.74], [7.504, 3.621, 12.626], [3.913, 1.186, 6.431], [7.918, 7.667, 11.507], [6.412, 3.842, 9.515], [5.553, 1.748, 12.339], [3.028, 5.091, 10.247], [9.46, 9.825, 6.212], [6.519, 5.047, 10.642], [7.665, 1.368, 8.044], [1.809, 9.397, 5.954], [7.992, 7.718, 9.868], [6.841, 5.403, 6.936], [6.835, 9.361, 7.963], [8.747, 8.969, 12.03], [0.874, 2.858, 9.762], [6.793, 7.977, 8.818], [0.389, 10.054, 5.429], [3.007, 0.001, 5.721], [4.45, 0.728, 11.727], [3.948, 2.685, 5.712], [3.386, 4.147, 8.998], [1.074, 7.456, 8.157], [0.328, 6.162, 5.392], [9.141, 1.09, 8.719], [9.542, 6.713, 6.27], [2.932, 0.56, 12.345], [3.537, 4.511, 7.485], [1.489, 8.74, 12.042], [7.226, 5.198, 15.808], [0.738, 3.866, 11.008], [3.166, 1.264, 7.876], [1.465, 8.93, 7.517], [1.665, 1.51, 10.196], [3.666, 7.514, 11.381], [2.218, 7.992, 5.192], [0.21, 0.338, 11.981], [7.062, 2.231, 11.909], [8.254, 5.712, 6.156], [2.404, 9.859, 10.031], [6.946, 0.243, 7.093], [1.705, 10.287, 11.542], [9.339, 8.998, 23.001], [2.336, 2.501, 21.432], [7.584, 4.905, 23.428], [7.588, 1.091, 21.913], [9.334, 2.503, 21.43], [4.086, 1.091, 21.916], [4.165, 5.387, 18.152], [7.596, 1.362, 19.821], [2.336, 7.749, 21.416], [0.587, 10.143, 23.433], [7.601, 9.158, 19.636], [7.59, 10.147, 23.434], [9.338, 5.221, 21.613], [5.838, 9.0, 23.005], [5.836, 10.476, 21.624], [0.589, 6.336, 21.896], [5.752, 4.124, 17.751], [7.584, 3.86, 19.479], [4.084, 10.146, 23.439], [2.358, 9.66, 17.978], [9.342, 7.749, 21.413], [2.338, 3.754, 23.014], [5.837, 3.757, 23.009], [7.585, 2.461, 23.385], [2.304, 2.864, 19.294], [9.336, 3.755, 23.012], [9.339, 10.475, 21.618], [5.924, 6.647, 17.872], [4.25, 10.566, 18.082], [7.524, 5.281, 18.02], [4.089, 2.459, 23.389], [4.065, 3.895, 19.596], [5.892, 7.991, 19.328], [0.587, 1.09, 21.912], [9.337, 2.757, 19.295], [0.636, 6.621, 19.628], [0.587, 7.7, 23.372], [9.289, 7.981, 19.29], [0.588, 4.899, 23.43], [0.446, 5.367, 18.05], [3.871, 0.285, 15.999], [4.184, 9.119, 19.546], [5.837, 5.222, 21.608], [7.59, 7.707, 23.367], [5.832, 2.502, 21.429], [2.339, 5.219, 21.616], [2.382, 8.1, 19.274], [7.588, 6.34, 21.894], [4.353, 5.851, 15.925], [4.089, 4.903, 23.43], [7.598, 6.575, 19.772], [2.337, 8.998, 23.004], [9.357, 4.136, 17.647], [7.591, 10.627, 18.238], [0.583, 2.456, 23.386], [4.074, 6.618, 19.768], [0.717, 6.153, 16.176], [4.024, 1.371, 19.67], [5.839, 7.752, 21.415], [2.192, 1.697, 17.592], [0.541, 3.881, 19.552], [0.82, 0.147, 15.952], [9.228, 9.378, 17.679], [9.246, 1.378, 17.828], [4.091, 7.706, 23.367], [5.937, 1.375, 17.856], [5.8, 2.765, 19.306], [2.337, 10.474, 21.62], [9.141, 6.652, 17.764], [0.511, 9.092, 19.489], [4.088, 6.338, 21.895], [0.457, 10.57, 18.068], [2.589, 7.884, 14.852], [2.969, 3.706, 12.436], [0.355, 8.531, 14.677], [9.895, 4.182, 14.95], [2.751, 6.932, 17.569], [2.177, 2.244, 14.66], [5.939, 9.383, 17.697], [1.568, 6.13, 12.041], [0.613, 1.351, 19.706], [2.31, 1.042, 15.921], [2.318, 4.414, 17.819], [3.151, 3.606, 14.201], [7.924, 7.87, 15.699], [2.261, 5.013, 14.608], [2.461, 6.406, 15.764], [4.782, 8.71, 14.919], [5.666, 4.985, 15.071], [4.82, 3.453, 14.718]]}, "run_times": ["melt and quench of 2 cells with the learned potential PET-MAD, 64 runs (162 atoms): 2,270 to 5,699 s each on 4 vCPUs (AMD EPYC, Intel Xeon).", "r²SCAN relaxation, 128 runs (162 atoms): 89 to 699 s each on 16 vCPUs (AMD EPYC, Intel Xeon).", "HSE06 single point, 4 runs (162 atoms): 408 to 1,136 s each on 16 vCPUs (AMD EPYC, Intel Xeon)."]}